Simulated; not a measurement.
{"fragment": "HfH(cyclo[CCHCHCHCH])Cp", "formula": "HfC10H10", "abbreviations": {"Cp": "cyclopentadienyl, C5H5"}, "face": "HfN(100)", "about": "Part of a network of reactions for the thermal atomic layer deposition of HfN on itself. The slab was cut from the crystal at rev-vdW-DF2's lattice (a = 4.529 Å), and is 6.9 Å thick, with its lowest 50% of atoms held and Hf and N outermost. In rev-vdW-DF2 it had the lowest surface energy of 6 endings with the film's own formula, of 6 low-index faces that aren't polar, each in its smallest cell. In rev-vdW-DF2's tests of this slab with Cl, CO and an adatom, a finer k-mesh than the energies' moved an energy of adsorption by up to 0.02 eV (1.1%), a wider cell (where the site was the same) by 0.01 eV (0.6%), and more held layers by 0.07 eV (3.0%), where the percentages are of those energies' mean size. Its low work function can bring the program's warning of density in the vacuum, but 7.5 Å more vacuum moved the energies of NH₃, NH₂ and Br by at most 0.001 eV (0.1% of their binding). Vibrations are taken on a rigid slab, so by the reduced mass the stretch of a bond to one of its N, other than H's, can be a quarter or more too low.", "method": "Plane-wave PAW DFT. rev-vdW-DF2 made the structures and vibrations, from starts that learned potentials proposed, and r²SCAN+rVV10, optB88-vdW and RPBE are single points on those structures. optB88-vdW is close kin to rev-vdW-DF2, so their agreement shows little, and RPBE has no dispersion, so it binds large fragments too weakly. A star marks what is adsorbed. Each fragment is alone in its cell on a clean face, where a film that grows is crowded and rough. Energies are electronic, with no zero-point energy unless they say so. The slab is Hf60N60, with its lowest 60 atoms held, in a cell of 1.54 nm² by 25 Å, with a dipole correction. Its k-mesh is 2×2 shifted for structures and 3×3 shifted for energies, which are extrapolated from a Gaussian smearing of 0.2 eV. Each energy had a search for lower electronic states. rev-vdW-DF2's also tested for a magnet, and the other methods have spin only where it found one. Free molecules and solids were relaxed in rev-vdW-DF2 too, in cells and meshes of their own, and each method has one cutoff for them and the slab. Atoms count as bonded within 1.22 times the sum of their covalent radii plus 0.1 Å, and hollows of different stacking aren't told apart. Wavenumbers are with the slab held still, so by the reduced mass the stretch of a bond to one of its atoms is too low, by up to about half where that atom is much the lighter.", "search": "The learned potential PET-MAD relaxed 112 starts, which were made by docking it at random sites. It then tried 96 changes to the lowest. Another learned potential relaxed 144 more starts. DFT relaxed 4 of the proposed structures.", "known_errors": ["Against 9 binding energies of H, O and small molecules on Ru, Rh and Ir, derived from measurements, the mean absolute error was 0.33 eV (29% of the mean size) in rev-vdW-DF2, 0.49 (43%) in r²SCAN+rVV10, 0.33 (29%) in optB88-vdW and 0.29 (25%) in RPBE. In rev-vdW-DF2, all of them were too strong. RPBE's error is mostly that of NH₃ and two alkanes, which it binds too weakly or not at all. In rev-vdW-DF2, 7 differences between them of over 0.2 eV (0.61 on average) were 25% off, and 100% had the right sign. So rev-vdW-DF2 missed our pass mark (0.2 eV and 25%, with differences under 50% off and 85% right in sign). Trends between faces are barely tested. No measured case had a halogen, a precursor or a large ligand, or was on Mo or a compound.", "In all 26 whole reactions that were checked against tabulated enthalpies (of metal halides, carbonyls and RuO₄), all four methods put the way from the gaseous precursor to the film too far uphill, by a mean 1.6 to 1.9 eV a molecule (47% to 57% of the mean size). Their spread doesn't show this error, and how it's shared among the steps is unknown.", "A random 75 early fragments were searched again, about three times as hard and from another seed. In rev-vdW-DF2 that found a state over 0.1 eV lower (3% of a mean formation energy) in 6 of them, by at most 0.8 eV. The larger ones among them had had about 50 to 65 starts on PET-MAD, where later ones have 112."], "first_starts_that_became_something_else_on_PET-MAD": {"HfH([CH]1[CH][CH][C]([CH]2[CH][CH][CH][CH]2)[CH]1)*": 2}, "formation_energy_eV": {"reaction": "Hf(solid) + 10 CH4(g) → HfH(cyclo[CCHCHCHCH])(Cp)* + 15 H2(g)", "rev-vdW-DF2": 7.65, "r²SCAN+rVV10": 8.43, "optB88-vdW": 7.37, "RPBE": 10.67, "range": "3.30 eV, 39% of their mean size (1.06 eV without RPBE)", "signs": "agree"}, "in_rev-vdW-DF2": {"bonded": "Hf to 4 Hf and 1 N; C to 1 Hf (×2); H to 1 Hf (×2)", "bonds_to_the_slab_Å": {"Hf1–N(s)": [2.36], "Hf1–Hf(s)": [3.34, 3.38, 3.39, 3.41], "C8–Hf(s)": [2.61], "H9–Hf(s)": [2.25], "C12–Hf(s)": [2.24], "H21–Hf(s)": [2.04]}, "own_bonds_Å": {"Hf1–C2": 2.53, "Hf1–C4": 2.56, "C2–C4": 1.43, "Hf1–C6": 2.55, "C4–C6": 1.4, "Hf1–C8": 2.52, "C6–C8": 1.43, "Hf1–C10": 2.52, "C2–C10": 1.41, "C8–C10": 1.44, "Hf1–C12": 2.37, "Hf1–C13": 2.47, "C12–C13": 1.43, "Hf1–C15": 2.59, "C13–C15": 1.42, "Hf1–C17": 2.57, "C15–C17": 1.42, "Hf1–C19": 2.43, "C12–C19": 1.45, "C17–C19": 1.42, "Hf1–H21": 1.94}, "bader_charge_e": -0.7, "bader_charges_e": {"Hf1": 1.72, "C2": -0.14, "C4": -0.12, "C6": -0.12, "C8": -0.34, "C10": -0.18, "C12": -0.57, "C13": -0.16, "C15": -0.15, "C17": -0.15, "C19": -0.22}, "work_function_eV": {"clean": 2.87, "with_it": 2.9}, "d_band_centre_of_the_bonded_atoms_when_clean_eV": 1.44, "largest_move_of_a_slab_atom_Å": 0.16, "wavenumbers_cm-1": "52 56 64 90 105 120 143 163 210 222 242 263 293 322 350 583 590 600 646 704 721 758 779 798 809 823 827 838 849 851 872 890 898 968 1003 1013 1015 1039 1043 1055 1076 1112 1118 1156 1225 1268 1321 1336 1363 1388 1399 1402 1423 1434 2922 3102 3108 3118 3132 3135 3142 3150 3163", "poses_and_their_eV_above_it_on_the_structures_mesh": [["Hf to 4 Hf and 1 N; C to 1 Hf; H to 1 Hf", -0.02], ["Hf to 4 Hf and 1 N; C to 1 Hf (×2); H to 1 Hf (×2)", 0.0], ["Hf to 4 Hf and 1 N; C to 1 Hf (×3); H to 1 Hf (×3)", 0.68]], "structure_Å": "Hf1 0.00 0.00 2.44; C2 1.75 0.14 4.26; H3 1.76 1.00 4.93; C4 1.06 -1.09 4.50; H5 0.44 -1.32 5.35; C6 1.32 -1.95 3.42; H7 0.94 -2.96 3.30; C8 2.18 -1.26 2.50; H9 2.88 -1.81 1.85; C10 2.45 0.05 3.04; H11 3.14 0.77 2.62; C12 -1.98 1.30 2.25; C13 -2.35 0.25 3.14; H14 -3.02 -0.57 2.90; C15 -1.67 0.39 4.37; H16 -1.75 -0.26 5.24; C17 -0.86 1.56 4.29; H18 -0.25 1.97 5.09; C19 -1.05 2.12 3.00; H20 -0.61 3.05 2.64; H21 -0.93 -1.64 1.99; Hf(s) -2.01 1.23 0.01; Hf(s) 1.18 2.01 -0.02; Hf(s) -1.18 -1.93 -0.02; Hf(s) 1.96 -1.15 -0.10; N(s) 0.00 0.04 0.08"}, "run_times": ["a search for a fragment's poses with the learned potential PET-MAD (141 atoms): 1,310 s on 16 vCPUs (AMD EPYC).", "relaxations with a learned potential, and not DFT (141 atoms): 54 s on one shared H100.", "rev-vdW-DF2 relaxation of a slab, 5 runs (120 to 141 atoms): 125 to 2,182 s each on 16 vCPUs (AMD EPYC, Intel Xeon).", "a run of the DFT code that needed more memory, 3 runs (120 to 141 atoms): 255 to 1,107 s each on 16 vCPUs (AMD EPYC, Intel Xeon).", "rev-vdW-DF2 single point on a slab, with a search for lower electronic states, 3 runs (120 to 141 atoms): 511 to 928 s each on 32 vCPUs (AMD EPYC).", "r²SCAN+rVV10 single point on a slab, with a search for lower electronic states, 2 runs (120 to 141 atoms): 899 to 909 s each on 16 vCPUs (Intel Xeon).", "optB88-vdW single point on a slab, with a search for lower electronic states, 2 runs (120 to 141 atoms): 219 to 241 s each on 16 vCPUs (AMD EPYC).", "RPBE single point on a slab, with a search for lower electronic states, 2 runs (120 to 141 atoms): 162 to 383 s each on 16 vCPUs (AMD EPYC, Intel Xeon).", "rev-vdW-DF2 single point on a slab, with a search for lower electronic states (120 atoms): 70 s on 16 vCPUs (AMD EPYC).", "rev-vdW-DF2 force constants of an adsorbate by finite differences in the DFT code, 4 runs (141 atoms): 1,444 to 4,987 s each on 16 vCPUs (AMD EPYC, Intel Xeon)."]}